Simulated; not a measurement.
{"formula": "DyP", "space_group": "Fm-3m", "property": "orbital make-up of the electronic states", "method": {"name": "r²SCAN, with Löwdin's projections of the states", "program": "our DFT code", "known_error": "In our tests on 61 crystals, our DFT code and VASP agreed within 0.05 eV on a centre and 1 point on a share nine times in ten, but another choice of orbitals often changes a share by 10 to 60% of itself, and typically moves a centre by 0.1 eV, or by 0.3 for an early metal's d and 0.7 for a metal's p."}, "notes": ["Our DFT code projects the states on free atoms' orbitals, made orthogonal by Löwdin's method, and our own script averages over energy, so counts and shares are approximate.", "A shell's centre is the mean energy of the middle 80% of its filled states, over all its element's atoms, and its marks are the means around their 10% and 90% points. Its count includes its share of the bonds, so a formally empty shell has one too.", "Energies are from the Fermi level, and states are counted down to −17 eV. A shell may have gaps between its marks, so its centre is a mean and needn't be a level. Weight in a distant band can pull a mark far out, and the centre too.", "Densities of states are of both spins, and are converged to about 5%, except beside narrow peaks and in dips. Those at the Fermi level are averaged over about 0.1 eV, so beside a steep edge they take in its tail.", "The rest of the states lies in shells that aren't named, such as most elements' outer s, or in no orbital, as between the atoms. Most metals' empty p shells aren't projected on, so their neighbours' counts and shares take in part of that weight.", "The d shell of Dy is wide enough to take in part of the neighbours' states, so its weight in the filled states and at the Fermi level can be too high.", "The remaining notes are on the crystal's structure and ground state.", "Dy is calculated as trivalent, with its 4f electrons held in the core, so their moment and levels are left out. Its PAW file is pslibrary's, regenerated with an added f projector that was set by agreement with VASP."], "structure": {"cell": {"a": 5.665}, "sites": [["Dy", "4a", 0, 0, 0], ["P", "4b", 0.5, 0.5, 0.5]], "relaxed_in": "r²SCAN", "starting_structure": "a calculated one from the Materials Project"}, "values": {"filled_shells": {"Dy 5d": {"electrons_per_atom": 2.0, "centre_eV": null, "lower_mark_eV": null, "upper_mark_eV": -1.3}, "P 3p": {"electrons_per_atom": 4.0, "centre_eV": -2.2, "lower_mark_eV": -3.6, "upper_mark_eV": -1.1}}, "states_at_the_fermi_level_per_eV_per_atom": 0.081, "mean_states_per_eV_per_atom_in_ranges_from_the_fermi_level": {"−1.5 to 0 eV": 0.38, "−0.3 to 0 eV": 0.078, "0 to 0.3 eV": 0.077, "0 to 1.5 eV": 0.15}, "shares_at_the_fermi_level_percent": {"P 3p": 50, "Dy 5d": 47, "the rest": 3}, "states_at_the_fermi_level_per_eV_per_atom_of_its_element": {"Dy 5d": 0.076, "P 3p": 0.082}}, "ground_state": {"method": "r²SCAN", "program": "our DFT code", "energy_above_hull_meV_per_atom": 0, "magnetic_order_without_4f_moments": "none"}, "notes_on_the_results": {"notes": ["Part of Dy 5d lies far down, among the s bands, which pull its lower mark down to −9.1 eV, and can pull its centre too, which comes out at −2.91 eV, so neither is given as a value.", "Within 1.5 eV of the Fermi level the density of states, per eV and atom and averaged over about 0.1 eV, is highest (0.92) at the lower end of that range. Within 1.5 eV of the Fermi level it is lowest (0.076) at +0.05 eV."]}, "run_times": {"this_property": ["Our DFT code, r²SCAN single point with density of states (2 atoms, 11×11×11 k-mesh, 20×20×20 k-mesh for the density of states): 4 s on 4 vCPUs (AMD EPYC)."]}}